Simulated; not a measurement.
{"formula": "CsNa8B21O36", "space_group": "I-4", "property": "point defect", "of": {"defect": "Na vacancy", "site": ["Na", "8g", 0.1025, 0.3925, 0.9528]}, "method": {"name": "r²SCAN supercell at one k-point, searched from several starting structures in PBEsol, corrected for its size, and set against HSE06's band edges", "program": "VASP 6.6.1, with our DFT code for the band edges and the permittivity, and pydefect 0.10.1 for the correction"}, "notes": ["The remaining notes are on the crystal's structure and ground state.", "The gap in r²SCAN is typically 20 to 30% too narrow, by our tests."], "caution": "Some of these results are doubtful; see the notes after them.", "values": {"stable_charges": null, "transition_levels": null, "formation_energy_with_fermi_level_at_valence_band_top_eV": null, "formation_energy_with_fermi_level_in_mid_gap_eV": null}, "structure": {"cell": {"a": 15.045, "c": 6.599}, "sites": [["Cs", "2a", 0, 0, 0], ["Na", "8g", 0.1025, 0.3925, 0.9528], ["Na", "8g", 0.1734, 0.2119, 0.262], ["B", "2c", 0, 0.5, 0.25], ["B", "8g", 0.0177, 0.7851, 0.4811], ["B", "8g", 0.0463, 0.7374, 0.8413], ["B", "8g", 0.0878, 0.6135, 0.0722], ["B", "8g", 0.1044, 0.2131, 0.7226], ["B", "8g", 0.1182, 0.7688, 0.1728], ["O", "8g", 0.0258, 0.4225, 0.3735], ["O", "8g", 0.0414, 0.8021, 0.2892], ["O", "8g", 0.0501, 0.2436, 0.8709], ["O", "8g", 0.0559, 0.6407, 0.8878], ["O", "8g", 0.0708, 0.1952, 0.5305], ["O", "8g", 0.0722, 0.7503, 0.626], ["O", "8g", 0.1034, 0.7909, 0.9629], ["O", "8g", 0.1286, 0.6708, 0.2031], ["O", "8g", 0.193, 0.2024, 0.7541]], "relaxed_in": "r²SCAN", "starting_structure": "a calculated one from the Open Quantum Materials Database"}, "ground_state": {"method": "r²SCAN", "program": "our DFT code", "energy_above_hull_meV_per_atom": 0, "magnetic_order": "none"}, "notes_on_the_results": {"notes": ["Charges from +1 to −1 were calculated, in a supercell of 132 atoms whose images lie 11.1 Å apart. There, at one mean-value k-point, away from Γ, VASP relaxed seven defect structures with PBEsol, and then, with r²SCAN, the best at each charge that the defect held. A relaxation stops, often at its first step in the second functional, once it is predicted to gain under 4 meV more in the first or 8 meV in the second, and that gain is counted. One that runs out of steps may have up to 50 meV left. The size correction (after Kumagai and Oba) uses a static permittivity of 7.7 to 8.4 by axis. Of two sites it is on the one that is lowest at a charge of −1, by 0.20 eV in PBEsol. Its other charges were started only there, and on another site its levels may differ.", "The band edges are HSE06's, by our DFT code, 6.6 eV apart. Aligned by the mean electrostatic potential, HSE06's valence-band top lies 0.90 eV below r²SCAN's, and its conduction-band bottom 0.18 eV above r²SCAN's, whose gap is 5.48 eV with the supercell's settings. Unless it is said below, a deep level stays put while those edges move, so its depth changes by that edge's shift.", "The defect's levels aren't settled, since at a charge of +1 a run didn't finish or didn't settle.", "The study goes on without counting those runs of the defect, so none of the numbers below is settled. That leaves no calculated state at a charge of +1, though one there may be stable. It may lie far lower, so any formation energy below may be far too high, and any charge beyond those that were calculated is a guess. As the Fermi level rises through the gap, the defect's charge goes from 0 to −1. (0/−1) lies 1.93 eV above the valence-band top and 4.63 eV below the conduction-band bottom: its hole traps itself on a pair of O that were 2.41 Å apart. That comes from the closed shell's own orbital, counted from the band edge, which avoids the self-interaction that spreads such a carrier. This level moves with that edge, so HSE06's shift is no part of its depth.", "At a charge of −1, its 6 nearest O (at first 2.34 to 2.51 Å away) move by up to 0.2 Å outwards. At a charge of 0 the defect has the trapped hole. It is shared by two O, which close from 2.41 to 2.16 Å and hold 64% and 29% of its orbital.", "Formation energy, not settled: 0.55 eV with the Fermi level in mid-gap (1.90 eV at the valence-band top and −2.72 eV at the conduction-band bottom), under the conditions of growth that favour the defect most, with a chemical potential, counted from the element at 0 K, of −2.63 eV for Na, in equilibrium with O₂ gas at 1000 K and 1 bar, solid Na₃B₇O₁₂ from the Materials Project and solid Cs₂Na₂B₁₀O₁₇ from the Materials Project. Under the conditions that favour it least, it costs 1.67 eV more. Where the energy is below zero, the defect would form until it had moved the Fermi level.", "At a charge of 0 the defect can capture an electron from the conduction-band bottom, which frees 4.63 eV. Its luminescence isn't settled, since its levels aren't, so these numbers are only for information. The atoms then move, by 7.5 amu^½ Å in mass-weighted distance, and give 1.86 eV to phonons, so the emission peaks at 2.77 eV. Of that relaxation, 0.50 eV is the correction for the cell's size, mostly for the ions' polarisation beyond it. The motion and its forces are only those within the cell. By the forces that set off that motion, the phonons' mean energy is 107 meV, and so the Huang–Rhys factor is 17. That makes the band 1.05 eV wide at half its height in the cold, and 1.07 eV at 300 K. The two states' parabolas cross 1.0 eV up, which is the classical barrier to capture without light. Any error in HSE06's gap passes into these energies.", "At a charge of +1 at least one starting structure didn't settle, or rearranged the whole cell, and is left out."], "on_the_method": {"known_error": "This sort of defect wasn't checked systematically, but donors' levels deeper than 0.1 eV were 0.4 eV from measured ones on average, and anion vacancies' 0.6 eV; formation energies were 0.5 eV off for Schottky and Frenkel pairs, nearly all in halides, and a like calculation of neutral oxygen vacancies was 0.8 eV off."}}, "run_times": {"this_property": ["Our DFT code, r²SCAN single point (66 atoms, 24 k-points): 8 s on 16 vCPUs (AMD EPYC).", "Our DFT code, HSE06 single point (66 atoms, 3×3×3 k-mesh): 4.5 min on 32 vCPUs (Intel Xeon).", "Our DFT code, r²SCAN single point with band energies (66 atoms, 24 k-points, bands at 4 k-points): 14 s on 16 vCPUs (AMD EPYC).", "Our DFT code, r²SCAN DFPT Γ-point phonons, permittivity and Born charges with their ground state (66 atoms, 24 k-points): 1.9 h on 16 vCPUs (AMD EPYC).", "pydefect, finite-size charge corrections, 14 runs: 2 to 3 s each on 4 vCPUs, summing to 33 s.", "Its runs, timed or not, include those on the perfect crystal, and any on an element, but not those behind its hull of competing phases."]}}